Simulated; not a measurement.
{"step": "CN* → C* + N*", "face": "NiSi(010)", "about": "Part of a network of reactions for the thermal atomic layer deposition of NiSi on itself. The slab was cut from the crystal at rev-vdW-DF2's lattice (a = 5.156, b = 3.364, c = 5.600 Å), and is 6.7 Å thick, with its lowest 40% of atoms held and Ni and Si outermost. In rev-vdW-DF2 its surface energy is 16% above that of the lowest face that was tried, (111), at chemical potentials midway between those of the film's equilibria with its two neighbouring solids. In rev-vdW-DF2's tests of this slab with Cl, CO and an adatom, a finer k-mesh than the energies' moved an energy of adsorption by up to 0.01 eV (0.9%), a wider cell (where the site was the same) by 0.05 eV (3.9%), and more held layers by 0.03 eV (2.3%), where the percentages are of those energies' mean size. Large adsorbates in the wide cell also shift the top atoms sideways, by up to 0.5 Å, which those tests don't cover. ", "method": "Plane-wave PAW DFT in our DFT code. rev-vdW-DF2 made the structures and vibrations, from starts that learned potentials proposed, and r²SCAN+rVV10, optB88-vdW and RPBE are single points on those structures. optB88-vdW is close kin to rev-vdW-DF2, so their agreement shows little, and RPBE has no dispersion, so it binds large fragments too weakly. A star marks what is adsorbed. Each fragment is alone in its cell on a clean face, where a film that grows is crowded and rough. Energies are electronic, with no zero-point energy unless they say so. The slab is Ni40Si40, with its lowest 32 atoms held, in a cell of 1.16 nm² by 22.5 Å, with a dipole correction. Its k-mesh is 2×2 shifted for structures and 3×3 shifted for energies, which are extrapolated from a Gaussian smearing of 0.2 eV. Each energy had a search for lower electronic states. rev-vdW-DF2's also tested for a magnet, and the other methods have spin only where it found one. Wavenumbers are with the slab held still, so by the reduced mass the stretch of a bond to one of its atoms is too low, by up to about half where that atom is much the lighter. Reactants and products are each at their lowest found, and apart, from runs that aren't among those timed here. Atoms count as bonded within 1.22 times the sum of their covalent radii plus 0.1 Å, and hollows of different stacking aren't told apart.", "search": "The learned potential PET-MAD began 18 scans and 40 guesses with the bonds half made, and refined the lowest, which it also tried at 24 other places. Another learned potential climbed from 32 copies of the lowest tops. DFT tried 4 of the lowest paths, and a lower one may exist. Moves between sites and conformers are taken to be faster than the step. One calculator jumped between all these structures, which is the likely cause of any warning on its trajectory's energy.", "known_errors": ["Against 15 barriers of small molecules on Ru, Rh, Ir and NiAl, derived from measurements (three are those of functionals that match molecular beams, one of them RPBE), the mean absolute error was 0.41 eV (46% of the mean size) in rev-vdW-DF2, 0.50 (55%) in r²SCAN+rVV10, 0.35 (39%) in optB88-vdW and 0.16 (18%) in RPBE. On average rev-vdW-DF2 put the 7 from the gas 0.56 eV (77%) too low, the 5 splittings on the surface 0.29 eV (31%) too low and the 3 recombinations 0.28 eV (22%) too high. In rev-vdW-DF2, 29 differences between them of over 0.2 eV (0.87 on average) were 58% off, and 86% had the right sign. So rev-vdW-DF2 missed our pass mark (0.2 eV and 25%, with differences under 50% off and 85% right in sign). RPBE met it. Trends between faces are barely tested. No measured case had a halogen, a precursor or a large ligand, or was on Mo or a silicide.", "A random 162 steps were searched again on PET-MAD alone, about three times as hard and from another seed. In rev-vdW-DF2 its top was over 0.1 eV lower (about 14% of a typical barrier) in 24, and that much higher in 11. Only 10 of the lower ones were converged saddles that lead to the products, and those were at most 0.5 eV lower.", "As a test of the program alone, VASP made r²SCAN+rVV10 single points on the same structures for 1099 steps of smaller fragments without spin. Its barriers differed from our DFT code's by a mean 0.004 eV (0.6% of their mean size), and by at most 0.03."], "outcome": "The top is a saddle that was converged on DFT's forces, with a negative curvature along its mode. DFT relaxations from its two sides gave the structures before and after it. Those could stop at 0.05 eV/Å, so either may be a shelf and no true minimum.", "top_above_the_reactants_eV": {"rev-vdW-DF2": 1.81, "r²SCAN+rVV10": 1.96, "optB88-vdW": 1.8, "RPBE": 1.86, "range": "0.16 eV, 9% of their mean size (0.16 eV without RPBE)"}, "reaction_energy_eV": {"rev-vdW-DF2": -0.47, "r²SCAN+rVV10": -0.59, "optB88-vdW": -0.47, "RPBE": -0.29, "range": "0.30 eV, 66% of their mean size (0.12 eV without RPBE)", "signs": "agree"}, "rates": {"about": "By transition-state theory, at kT/h over the highest in free energy of the top and the two sides, with no tunnelling, diffusion or count of equivalent paths. Where two fragments meet, a constant is per site, and is to be multiplied by both coverages. The adsorbate's atoms vibrate harmonically on a rigid slab, with imaginary modes and those under 50 cm⁻¹ raised to that, which understates the entropy of what is loosely bound.", "°C": [200, 300, 400], "forward": {"rev-vdW-DF2_zero_point_change_to_the_top_eV": -0.07, "rev-vdW-DF2_prefactor_over_the_top_at_300_°C_per_s": "4.0e+12", "log10_rate_constant_per_s": {"rev-vdW-DF2": [-6.0, -2.7, -0.4], "r²SCAN+rVV10": [-7.6, -4.0, -1.5], "optB88-vdW": [-5.9, -2.6, -0.3], "RPBE": [-6.6, -3.2, -0.8], "range": [1.7, 1.4, 1.2], "range_without_RPBE": [1.7, 1.4, 1.2]}}, "backward": {"rev-vdW-DF2_zero_point_change_to_the_top_eV": -0.05, "rev-vdW-DF2_prefactor_over_the_top_at_300_°C_per_s": "1.0e+13", "log10_rate_constant_per_s": {"rev-vdW-DF2": [-10.8, -6.6, -3.7], "r²SCAN+rVV10": [-13.8, -9.1, -5.7], "optB88-vdW": [-10.7, -6.5, -3.6], "RPBE": [-9.5, -5.5, -2.7], "range": [4.3, 3.6, 3.0], "range_without_RPBE": [3.1, 2.6, 2.1]}}}, "in_rev-vdW-DF2": {"apart": {"CN*": "C to 1 Ni; N to 1 Si", "C*": "C to 2 Ni and 2 Si", "N*": "N to 2 Ni and 2 Si"}, "along_the_path": {"before": {"eV_against_the_top_on_the_structures_mesh": -1.83, "parting_C1–N2_Å": 1.21, "bonded": "C to 1 Ni; N to 1 Si"}, "top": {"eV_against_the_top_on_the_structures_mesh": 0.0, "parting_C1–N2_Å": 1.95, "bonded": "C to 2 Ni and 2 Si; N to 2 Si"}, "after": {"eV_against_the_top_on_the_structures_mesh": -2.16, "parting_C1–N2_Å": 2.97, "bonded": "C to 2 Ni and 2 Si; N to 2 Ni and 2 Si"}}, "at_the_top": {"bonds_to_the_slab_Å": {"C1–Si(s)": [1.85, 1.91], "C1–Ni(s)": [1.94, 2.13], "N2–Si(s)": [1.77, 1.79]}, "bader_charge_e": -2.95, "bader_charges_e": {"C1": -1.4, "N2": -1.55}, "work_function_eV": {"clean": 5.01, "with_it": 5.15}, "d_band_centre_of_the_bonded_atoms_when_clean_eV": -2.02, "largest_move_of_a_slab_atom_Å": 0.29, "wavenumbers_cm-1": "357i 303 376 445 613 675", "structure_Å": "C1 0.00 0.00 0.44; N2 -0.42 1.79 1.07; Ni(s) -0.26 -0.25 -1.66; Si(s) 0.35 -1.87 0.25; Si(s) -1.64 0.84 0.20; Ni(s) 1.86 -0.11 -0.07; Si(s) 0.47 3.01 0.10"}}, "run_times": ["a search for a fragment's poses with the learned potential PET-MAD (82 atoms): 167 s on 16 vCPUs (Intel Xeon).", "a search for a step's saddles with the learned potential PET-MAD (82 atoms): 577 s on 16 vCPUs (Intel Xeon).", "rev-vdW-DF2 search for a saddle and its ends in our DFT code, with the learned potential PET-MAD choosing the steps, 2 runs (82 atoms): 285 to 732 s each on 16 vCPUs (AMD EPYC).", "rev-vdW-DF2 relaxation of a slab in our DFT code (80 atoms): 40 s on 16 vCPUs (Intel Xeon).", "rev-vdW-DF2 single point on a slab in our DFT code, with a search for lower electronic states, 3 runs (80 to 82 atoms): 25 to 288 s each on 16 vCPUs (AMD EPYC, Intel Xeon).", "r²SCAN+rVV10 single point on a slab in our DFT code, with a search for lower electronic states, 2 runs (80 to 82 atoms): 119 to 243 s each on 16 vCPUs (AMD EPYC, Intel Xeon).", "optB88-vdW single point on a slab in our DFT code, with a search for lower electronic states, 2 runs (80 to 82 atoms): 48 to 60 s each on 16 vCPUs (Intel Xeon).", "RPBE single point on a slab in our DFT code, with a search for lower electronic states, 2 runs (80 to 82 atoms): 28 to 60 s each on 16 vCPUs (AMD EPYC, Intel Xeon).", "searches for saddles and their ends with a learned potential, and not DFT (82 atoms): 20 s on one shared H100.", "rev-vdW-DF2 force constants of an adsorbate by finite differences in our DFT code (82 atoms): 173 s on 16 vCPUs (AMD EPYC)."]}